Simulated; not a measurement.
{"series": "ZrO2 with 2n Al on cation sites and n anion vacancies, in a cell of 32 formula units, as a (001) film at -2% strain", "what_changes": "the number n", "about": "These values are gathered from the members' own records, and the series may have further members that aren't given here. A pair of members is compared in the methods that have both. The methods disagree on it if two put it in opposite orders, each by more than any stated margin, and it's otherwise too close to tell if one is within that margin. Signs are counted likewise. A percentage is null where the mean size is within the margin. Agreement between methods doesn't show that they're right.", "quantities": [{"quantity": "the monoclinic (P2₁/c) phase's energy over that of the polar phase in the film's named orientation, in meV per formula unit", "methods_and_checks": ["DFT, from structures that the learned potential PET-MAD proposed. Each semilocal functional has its own relaxations, and any other method is a single point on those of r²SCAN+rVV10. A film is a bulk cell, strained from its own composition's stress-free polar phase. This phase takes its lowest orientation on that plane in r²SCAN+rVV10, while the polar one that it's set against isn't turned. The other methods mostly keep that orientation, which needn't be their lowest. The nearest checks against measurements follow, for r²SCAN+rVV10. The tetragonal phase's energy over the monoclinic's at 0 K, against the heats of that change in hot HfO2 and ZrO2: 28% too high on 2 values (mark 30%); the change is 98% off. This missed our marks. Whether the dopants with which one lab found a high remanent polarisation (Y, La, Sr, Ba, Nd, Sm and Er) favour polar over monoclinic HfO2, at 6.25%, more than those with a low one (Al, Ga, In, Mg, Co and Ni): 42 of 42 pairs go the right way. This met our marks. The order within either group wasn't tested. Which way HfO2's phases move with more Y, Sr, Ba, Mg or Ce, against experiment: 5 of 6 go the right way. This met our marks. The wrong one is Mg's."], "members": [{"member": "n = 0 (Zr32O64)", "r²SCAN+rVV10": -26.5, "r²SCAN": -41.6, "PBEsol": -42.6, "LDA": -28.9, "HSE06": -49.4, "RPA@r²SCAN": -27.8}, {"member": "n = 1 (Zr30Al2O63)", "r²SCAN+rVV10": -17.5, "r²SCAN": -33.0, "PBEsol": -33.3, "LDA": -17.9, "HSE06": -42.1}, {"member": "n = 2 (Zr28Al4O62)", "note": "Its own record lists a doubt. The cell that is listed as the polar phase is strongly distorted, and lies 26% of the way to the monoclinic phase.", "r²SCAN": -34.8, "PBEsol": -40.5, "LDA": -28.7, "HSE06": -39.9}]}, {"quantity": "the tetragonal (P4₂/nmc) phase's energy over that of the polar phase in the film's named orientation, in meV per formula unit", "methods_and_checks": ["DFT, from structures that the learned potential PET-MAD proposed. Each semilocal functional has its own relaxations, and any other method is a single point on those of r²SCAN+rVV10. A film is a bulk cell, strained from its own composition's stress-free polar phase. This phase takes its lowest orientation on that plane in r²SCAN+rVV10, while the polar one that it's set against isn't turned. The other methods mostly keep that orientation, which needn't be their lowest. The nearest checks against measurements follow, for r²SCAN+rVV10. The tetragonal phase's energy over the monoclinic's at 0 K, against the heats of that change in hot HfO2 and ZrO2: 28% too high on 2 values (mark 30%); the change is 98% off. This missed our marks. Whether the dopants with which one lab found a high remanent polarisation (Y, La, Sr, Ba, Nd, Sm and Er) favour polar over monoclinic HfO2, at 6.25%, more than those with a low one (Al, Ga, In, Mg, Co and Ni): 42 of 42 pairs go the right way. This met our marks. The order within either group wasn't tested. Which way HfO2's phases move with more Y, Sr, Ba, Mg or Ce, against experiment: 5 of 6 go the right way. This met our marks. The wrong one is Mg's."], "members": [{"member": "n = 0 (Zr32O64)", "r²SCAN+rVV10": 18.0, "r²SCAN": 23.3, "PBEsol": 15.4, "LDA": -4.6, "HSE06": 22.2, "RPA@r²SCAN": 14.2}, {"member": "n = 1 (Zr30Al2O63)", "r²SCAN+rVV10": -9.0, "r²SCAN": -4.5, "PBEsol": -8.3, "LDA": -25.7, "HSE06": -5.2}, {"member": "n = 2 (Zr28Al4O62)", "note": "Its own record lists a doubt. The cell that is listed as the polar phase is strongly distorted, and lies 26% of the way to the monoclinic phase. The cell that is listed as tetragonal is so only on average. It has distorted with the cell's own period, and only 52% of the Hf and Zr that could have eight bonds keep them. An undistorted tetragonal phase would lie higher.", "r²SCAN": -25.6, "PBEsol": -32.2, "LDA": -45.5}]}, {"quantity": "the best-oriented polar phase's energy over that of the polar phase in the film's named orientation, in meV per formula unit", "methods_and_checks": ["DFT, from structures that the learned potential PET-MAD proposed. Each semilocal functional has its own relaxations, and any other method is a single point on those of r²SCAN+rVV10. A film is a bulk cell, strained from its own composition's stress-free polar phase. This phase takes its lowest orientation on that plane in r²SCAN+rVV10, while the polar one that it's set against isn't turned. The other methods mostly keep that orientation, which needn't be their lowest. The nearest checks against measurements follow, for r²SCAN+rVV10. The tetragonal phase's energy over the monoclinic's at 0 K, against the heats of that change in hot HfO2 and ZrO2: 28% too high on 2 values (mark 30%); the change is 98% off. This missed our marks. Whether the dopants with which one lab found a high remanent polarisation (Y, La, Sr, Ba, Nd, Sm and Er) favour polar over monoclinic HfO2, at 6.25%, more than those with a low one (Al, Ga, In, Mg, Co and Ni): 42 of 42 pairs go the right way. This met our marks. The order within either group wasn't tested. Which way HfO2's phases move with more Y, Sr, Ba, Mg or Ce, against experiment: 5 of 6 go the right way. This met our marks. The wrong one is Mg's."], "members": [{"member": "n = 0 (Zr32O64)", "r²SCAN+rVV10": -23.3, "r²SCAN": -21.9, "PBEsol": -22.2, "LDA": -24.1, "HSE06": -19.8, "RPA@r²SCAN": -14.3}, {"member": "n = 1 (Zr30Al2O63)", "r²SCAN+rVV10": -18.0, "r²SCAN": -16.1, "PBEsol": -18.0, "LDA": -20.7, "HSE06": -17.0}, {"member": "n = 2 (Zr28Al4O62)", "note": "No value, as the best-oriented polar phase distorted past our own limits for counting it as that phase."}], "agreement": {"margin": 2.0, "all methods": {"on_each_member's_sign": {"agree": 2, "disagree": 0}, "on_each_pair's_order": {"agree": 1, "disagree": 0}}, "r²SCAN against r²SCAN+rVV10": {"on_each_member's_sign": {"agree": 2, "disagree": 0}, "on_each_pair's_order": {"agree": 1, "disagree": 0}, "mean_difference": 1.65, "mean_absolute_difference_as_percent_of_the_mean_size": 8.0, "mean_absolute_difference_in_changes_between_members_as_percent_of_their_mean_size": 9.4}, "PBEsol against r²SCAN+rVV10": {"on_each_member's_sign": {"agree": 2, "disagree": 0}, "on_each_pair's_order": {"agree": 1, "disagree": 0}, "mean_difference": 0.55, "mean_absolute_difference_as_percent_of_the_mean_size": 2.7, "mean_absolute_difference_in_changes_between_members_as_percent_of_their_mean_size": 20.8}, "LDA against r²SCAN+rVV10": {"on_each_member's_sign": {"agree": 2, "disagree": 0}, "on_each_pair's_order": {"agree": 1, "disagree": 0}, "mean_difference": -1.75, "mean_absolute_difference_as_percent_of_the_mean_size": 8.5, "mean_absolute_difference_in_changes_between_members_as_percent_of_their_mean_size": 35.8}, "HSE06 against r²SCAN+rVV10": {"on_each_member's_sign": {"agree": 2, "disagree": 0}, "on_each_pair's_order": {"agree": 1, "disagree": 0}, "mean_difference": 2.25, "mean_absolute_difference_as_percent_of_the_mean_size": 10.9, "mean_absolute_difference_in_changes_between_members_as_percent_of_their_mean_size": 47.2}}}, {"quantity": "the polar phase's gap, in eV", "methods_and_checks": ["DFT, from structures that the learned potential PET-MAD proposed. Each semilocal functional has its own relaxations, and any other method is a single point on those of r²SCAN+rVV10. A film is a bulk cell, strained from its own composition's stress-free polar phase. The gap counts a defect's level. The nearest checks against measurements follow. The HSE06 gap, against a film of Hf0.5Zr0.5O2: 6% too high on 1 value (mark 10%). This met our marks."], "members": [{"member": "n = 0 (Zr32O64)", "r²SCAN+rVV10": 4.37, "r²SCAN": 4.37, "PBEsol": 3.82, "LDA": 3.86, "HSE06": 5.49, "G₀W₀@r²SCAN": 5.78}, {"member": "n = 1 (Zr30Al2O63)", "r²SCAN+rVV10": 4.08, "r²SCAN": 4.1, "PBEsol": 3.61, "LDA": 3.6, "HSE06": 5.2}, {"member": "n = 2 (Zr28Al4O62)", "note": "Its own record lists a doubt. The cell that is listed as the polar phase is strongly distorted, and lies 26% of the way to the monoclinic phase.", "r²SCAN+rVV10": 4.09, "r²SCAN": 4.14, "PBEsol": 3.61, "LDA": 3.67, "HSE06": 5.22}], "agreement": {"margin": 0.03, "all methods": {"on_each_member's_sign": {"agree": 3, "disagree": 0}, "on_each_pair's_order": {"agree": 2, "disagree": 0, "too_close_to_tell": 1}}, "r²SCAN against r²SCAN+rVV10": {"on_each_member's_sign": {"agree": 3, "disagree": 0}, "on_each_pair's_order": {"agree": 2, "disagree": 0, "too_close_to_tell": 1}, "mean_difference": 0.0233, "mean_absolute_difference_as_percent_of_the_mean_size": 0.6, "mean_absolute_difference_in_changes_between_members_as_percent_of_their_mean_size": 17.2}, "PBEsol against r²SCAN+rVV10": {"on_each_member's_sign": {"agree": 3, "disagree": 0}, "on_each_pair's_order": {"agree": 2, "disagree": 0, "too_close_to_tell": 1}, "mean_difference": -0.5, "mean_absolute_difference_as_percent_of_the_mean_size": 12.0}, "LDA against r²SCAN+rVV10": {"on_each_member's_sign": {"agree": 3, "disagree": 0}, "on_each_pair's_order": {"agree": 2, "disagree": 0, "too_close_to_tell": 1}, "mean_difference": -0.47, "mean_absolute_difference_as_percent_of_the_mean_size": 11.2, "mean_absolute_difference_in_changes_between_members_as_percent_of_their_mean_size": 31.0}, "HSE06 against r²SCAN+rVV10": {"on_each_member's_sign": {"agree": 3, "disagree": 0}, "on_each_pair's_order": {"agree": 2, "disagree": 0, "too_close_to_tell": 1}, "mean_difference": 1.12, "mean_absolute_difference_as_percent_of_the_mean_size": 26.9, "mean_absolute_difference_in_changes_between_members_as_percent_of_their_mean_size": 3.4}}}, {"quantity": "the barrier to uniform reversal by the tetragonal structure, in meV per formula unit", "methods_and_checks": ["DFT, from structures that the learned potential PET-MAD proposed. Each semilocal functional has its own relaxations, and any other method is a single point on those of r²SCAN+rVV10. A film is a bulk cell, strained from its own composition's stress-free polar phase. A barrier is its top over the starting state, so it leaves out the larger climb from any lower structure on the way. Barriers have no measured values. The nearest checks against measurements follow, for r²SCAN+rVV10. The steepest slope of a uniform reversal's energy against its polarisation, on the route where it's least, against the coercive fields along c of (111) HfO2 films with Ce, Y or Zr: 7.7 times as large on 5 values (mark 50%). This missed our marks. Films switch by nuclei and moving walls."], "members": [{"member": "n = 0 (Zr32O64)", "r²SCAN+rVV10": 46.6, "r²SCAN": 45.4, "PBEsol": 43.5, "LDA": 38.8, "HSE06": 42.7, "RPA@r²SCAN": 47.1}, {"member": "n = 1 (Zr30Al2O63)", "r²SCAN+rVV10": 51.2, "r²SCAN": 48.4, "PBEsol": 46.5, "LDA": 47.9, "HSE06": 45.8}, {"member": "n = 2 (Zr28Al4O62)", "note": "No value, as the reversed state relaxed to a structure nearer to the tetragonal phase."}], "agreement": {"margin": 2.0, "all methods": {"on_each_member's_sign": {"agree": 2, "disagree": 0}, "on_each_pair's_order": {"agree": 1, "disagree": 0}}, "r²SCAN against r²SCAN+rVV10": {"on_each_member's_sign": {"agree": 2, "disagree": 0}, "on_each_pair's_order": {"agree": 1, "disagree": 0}, "mean_difference": -2.0, "mean_absolute_difference_as_percent_of_the_mean_size": 4.1, "mean_absolute_difference_in_changes_between_members_as_percent_of_their_mean_size": 34.8}, "PBEsol against r²SCAN+rVV10": {"on_each_member's_sign": {"agree": 2, "disagree": 0}, "on_each_pair's_order": {"agree": 1, "disagree": 0}, "mean_difference": -3.9, "mean_absolute_difference_as_percent_of_the_mean_size": 8.0, "mean_absolute_difference_in_changes_between_members_as_percent_of_their_mean_size": 34.8}, "LDA against r²SCAN+rVV10": {"on_each_member's_sign": {"agree": 2, "disagree": 0}, "on_each_pair's_order": {"agree": 1, "disagree": 0}, "mean_difference": -5.55, "mean_absolute_difference_as_percent_of_the_mean_size": 11.3, "mean_absolute_difference_in_changes_between_members_as_percent_of_their_mean_size": 97.8}, "HSE06 against r²SCAN+rVV10": {"on_each_member's_sign": {"agree": 2, "disagree": 0}, "on_each_pair's_order": {"agree": 1, "disagree": 0}, "mean_difference": -4.65, "mean_absolute_difference_as_percent_of_the_mean_size": 9.5, "mean_absolute_difference_in_changes_between_members_as_percent_of_their_mean_size": 32.6}}}, {"quantity": "the barrier to uniform reversal across the cation planes, in meV per formula unit", "methods_and_checks": ["DFT, from structures that the learned potential PET-MAD proposed. Each semilocal functional has its own relaxations, and any other method is a single point on those of r²SCAN+rVV10. A film is a bulk cell, strained from its own composition's stress-free polar phase. A barrier is its top over the starting state, so it leaves out the larger climb from any lower structure on the way. Barriers have no measured values. The nearest checks against measurements follow, for r²SCAN+rVV10. The steepest slope of a uniform reversal's energy against its polarisation, on the route where it's least, against the coercive fields along c of (111) HfO2 films with Ce, Y or Zr: 7.7 times as large on 5 values (mark 50%). This missed our marks. Films switch by nuclei and moving walls."], "members": [{"member": "n = 0 (Zr32O64)", "note": "Its own record lists a doubt. In LDA the band across the cation planes settled on another way than in r²SCAN+rVV10, so its top (114.5 meV per formula unit) isn't counted as this route's barrier.", "r²SCAN+rVV10": 123.2, "r²SCAN": 132.4, "PBEsol": 130.0, "HSE06": 152.2, "RPA@r²SCAN": 143.8}, {"member": "n = 1 (Zr30Al2O63)", "r²SCAN+rVV10": 116.4, "r²SCAN": 126.1, "PBEsol": 117.0, "LDA": 117.3, "HSE06": 143.5}, {"member": "n = 2 (Zr28Al4O62)", "note": "No value, as the reversed state distorted past our own limits for counting it as that phase, or changed its variant."}], "agreement": {"margin": 2.0, "all methods": {"on_each_member's_sign": {"agree": 2, "disagree": 0}, "on_each_pair's_order": {"agree": 1, "disagree": 0}}, "r²SCAN against r²SCAN+rVV10": {"on_each_member's_sign": {"agree": 2, "disagree": 0}, "on_each_pair's_order": {"agree": 1, "disagree": 0}, "mean_difference": 9.45, "mean_absolute_difference_as_percent_of_the_mean_size": 7.9, "mean_absolute_difference_in_changes_between_members_as_percent_of_their_mean_size": 7.4}, "PBEsol against r²SCAN+rVV10": {"on_each_member's_sign": {"agree": 2, "disagree": 0}, "on_each_pair's_order": {"agree": 1, "disagree": 0}, "mean_difference": 3.7, "mean_absolute_difference_as_percent_of_the_mean_size": 3.1, "mean_absolute_difference_in_changes_between_members_as_percent_of_their_mean_size": 91.2}, "HSE06 against r²SCAN+rVV10": {"on_each_member's_sign": {"agree": 2, "disagree": 0}, "on_each_pair's_order": {"agree": 1, "disagree": 0}, "mean_difference": 28.0, "mean_absolute_difference_as_percent_of_the_mean_size": 23.4, "mean_absolute_difference_in_changes_between_members_as_percent_of_their_mean_size": 27.9}}}, {"quantity": "the barrier on the lowest free path found, in meV per formula unit", "methods_and_checks": ["DFT, from structures that the learned potential PET-MAD proposed. Each semilocal functional has its own relaxations, and any other method is a single point on those of r²SCAN+rVV10. A film is a bulk cell, strained from its own composition's stress-free polar phase. A barrier is its top over the starting state, so it leaves out the larger climb from any lower structure on the way. On a free path the rows of atoms needn't reverse in step, so its barrier depends on the cell's size. The main method is r²SCAN+rVV10. The other methods have only the saddle that is highest in the main one. Barriers have no measured values. The nearest checks against measurements follow, for r²SCAN+rVV10. The steepest slope of a uniform reversal's energy against its polarisation, on the route where it's least, against the coercive fields along c of (111) HfO2 films with Ce, Y or Zr: 7.7 times as large on 5 values (mark 50%). This missed our marks. Films switch by nuclei and moving walls."], "members": [{"member": "n = 0 (Zr32O64)", "note": "Its own record lists a doubt. In PET-MAD the free path passes through a structure 31 meV per formula unit below both polar states. The barrier that is given counts from the start, and the climb out of that structure is larger.", "r²SCAN+rVV10": 27.7, "r²SCAN": 27.8, "PBEsol": 25.8, "LDA": 29.5, "HSE06": 31.3}, {"member": "n = 1 (Zr30Al2O63)", "note": "Not every route had a reversed state to search towards.", "r²SCAN+rVV10": 30.6, "r²SCAN": 29.8, "PBEsol": 28.3, "LDA": 35.5, "HSE06": 32.1}, {"member": "n = 2 (Zr28Al4O62)", "note": "No value, for a reason that its own record gives."}], "agreement": {"margin": 2.0, "all methods": {"on_each_member's_sign": {"agree": 2, "disagree": 0}, "on_each_pair's_order": {"agree": 0, "disagree": 0, "too_close_to_tell": 1}}, "r²SCAN against r²SCAN+rVV10": {"on_each_member's_sign": {"agree": 2, "disagree": 0}, "on_each_pair's_order": {"agree": 0, "disagree": 0, "too_close_to_tell": 1}, "mean_difference": -0.35, "mean_absolute_difference_as_percent_of_the_mean_size": 1.5, "mean_absolute_difference_in_changes_between_members_as_percent_of_their_mean_size": 31.0}, "PBEsol against r²SCAN+rVV10": {"on_each_member's_sign": {"agree": 2, "disagree": 0}, "on_each_pair's_order": {"agree": 1, "disagree": 0}, "mean_difference": -2.1, "mean_absolute_difference_as_percent_of_the_mean_size": 7.2, "mean_absolute_difference_in_changes_between_members_as_percent_of_their_mean_size": 13.8}, "LDA against r²SCAN+rVV10": {"on_each_member's_sign": {"agree": 2, "disagree": 0}, "on_each_pair's_order": {"agree": 1, "disagree": 0}, "mean_difference": 3.35, "mean_absolute_difference_as_percent_of_the_mean_size": 11.5, "mean_absolute_difference_in_changes_between_members_as_percent_of_their_mean_size": 106.9}, "HSE06 against r²SCAN+rVV10": {"on_each_member's_sign": {"agree": 2, "disagree": 0}, "on_each_pair's_order": {"agree": 0, "disagree": 0, "too_close_to_tell": 1}, "mean_difference": 2.55, "mean_absolute_difference_as_percent_of_the_mean_size": 8.7, "mean_absolute_difference_in_changes_between_members_as_percent_of_their_mean_size": 72.4}}}, {"quantity": "the polarisation that reverses by the tetragonal structure, in μC/cm²", "methods_and_checks": ["DFT, from structures that the learned potential PET-MAD proposed. Each semilocal functional has its own relaxations, and any other method is a single point on those of r²SCAN+rVV10. A film is a bulk cell, strained from its own composition's stress-free polar phase. The nearest checks against measurements follow, for r²SCAN+rVV10. The polarisation by the tetragonal route, against spontaneous ones inferred from Y-doped HfO2 films: 12% off on 3 values (mark 20%). This met our marks. That polarisation, against √3 times the remanent one of (111) HfO2 films with Ce, Y or Zr: 2.1 times as large on 5 values (mark 20%); the changes are 46% off; 2 of 2 go the right way. This missed our marks. A remanent value counts only the part of a film that is polar and switches."], "members": [{"member": "n = 0 (Zr32O64)", "r²SCAN+rVV10": 60.7, "r²SCAN": 59.1, "PBEsol": 61.0, "LDA": 62.0}, {"member": "n = 1 (Zr30Al2O63)", "r²SCAN+rVV10": 50.0, "r²SCAN": 48.5, "PBEsol": 50.9, "LDA": 50.5}, {"member": "n = 2 (Zr28Al4O62)", "note": "No value, as the reversed state relaxed to a structure nearer to the tetragonal phase."}], "agreement": {"margin": 0.3, "all methods": {"on_each_member's_sign": {"agree": 2, "disagree": 0}, "on_each_pair's_order": {"agree": 1, "disagree": 0}}, "r²SCAN against r²SCAN+rVV10": {"on_each_member's_sign": {"agree": 2, "disagree": 0}, "on_each_pair's_order": {"agree": 1, "disagree": 0}, "mean_difference": -1.55, "mean_absolute_difference_as_percent_of_the_mean_size": 2.8, "mean_absolute_difference_in_changes_between_members_as_percent_of_their_mean_size": 0.9}, "PBEsol against r²SCAN+rVV10": {"on_each_member's_sign": {"agree": 2, "disagree": 0}, "on_each_pair's_order": {"agree": 1, "disagree": 0}, "mean_difference": 0.6, "mean_absolute_difference_as_percent_of_the_mean_size": 1.1, "mean_absolute_difference_in_changes_between_members_as_percent_of_their_mean_size": 5.6}, "LDA against r²SCAN+rVV10": {"on_each_member's_sign": {"agree": 2, "disagree": 0}, "on_each_pair's_order": {"agree": 1, "disagree": 0}, "mean_difference": 0.9, "mean_absolute_difference_as_percent_of_the_mean_size": 1.6, "mean_absolute_difference_in_changes_between_members_as_percent_of_their_mean_size": 7.5}}}, {"quantity": "the polarisation that reverses across the cation planes, in μC/cm²", "methods_and_checks": ["DFT, from structures that the learned potential PET-MAD proposed. Each semilocal functional has its own relaxations, and any other method is a single point on those of r²SCAN+rVV10. A film is a bulk cell, strained from its own composition's stress-free polar phase. The nearest checks against measurements follow, for r²SCAN+rVV10. The polarisation by the tetragonal route, against spontaneous ones inferred from Y-doped HfO2 films: 12% off on 3 values (mark 20%). This met our marks. That polarisation, against √3 times the remanent one of (111) HfO2 films with Ce, Y or Zr: 2.1 times as large on 5 values (mark 20%); the changes are 46% off; 2 of 2 go the right way. This missed our marks. A remanent value counts only the part of a film that is polar and switches."], "members": [{"member": "n = 0 (Zr32O64)", "r²SCAN+rVV10": 64.4, "r²SCAN": 65.3, "PBEsol": 64.7, "LDA": 65.6}, {"member": "n = 1 (Zr30Al2O63)", "r²SCAN+rVV10": 66.4, "r²SCAN": 67.4, "PBEsol": 66.3, "LDA": 67.5}, {"member": "n = 2 (Zr28Al4O62)", "note": "No value, as the reversed state distorted past our own limits for counting it as that phase, or changed its variant."}], "agreement": {"margin": 0.3, "all methods": {"on_each_member's_sign": {"agree": 2, "disagree": 0}, "on_each_pair's_order": {"agree": 1, "disagree": 0}}, "r²SCAN against r²SCAN+rVV10": {"on_each_member's_sign": {"agree": 2, "disagree": 0}, "on_each_pair's_order": {"agree": 1, "disagree": 0}, "mean_difference": 0.95, "mean_absolute_difference_as_percent_of_the_mean_size": 1.5, "mean_absolute_difference_in_changes_between_members_as_percent_of_their_mean_size": 5.0}, "PBEsol against r²SCAN+rVV10": {"on_each_member's_sign": {"agree": 2, "disagree": 0}, "on_each_pair's_order": {"agree": 1, "disagree": 0}, "mean_difference": 0.1, "mean_absolute_difference_as_percent_of_the_mean_size": 0.3, "mean_absolute_difference_in_changes_between_members_as_percent_of_their_mean_size": 20.0}, "LDA against r²SCAN+rVV10": {"on_each_member's_sign": {"agree": 2, "disagree": 0}, "on_each_pair's_order": {"agree": 1, "disagree": 0}, "mean_difference": 1.15, "mean_absolute_difference_as_percent_of_the_mean_size": 1.8, "mean_absolute_difference_in_changes_between_members_as_percent_of_their_mean_size": 5.0}}}]}